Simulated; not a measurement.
{"material": "P6₃/mcm Nb₅N₆(0001) on P-31c Ti₆O(0001)", "family": "joints between two conductors", "design": {"substrate": "Ti6O", "film": "Nb5N6", "fit": 1}, "method": "One abrupt interface between two stoichiometric slabs in vacuum, at 0 K, with the film strained to the substrate. Indices are on the axes of each space group's standard setting. Each crystal was relaxed beforehand in r²SCAN+rVV10 in VASP. The learned potential PET-MAD ranked its faces and endings, and with D3 chose the arrangement, and but for magnetic metals and some other magnets set the film's thinning and inner displacements and each slab's far face, which DFT holds as they are. r²SCAN+rVV10 in our DFT code (PAW, 480 eV, dipole correction) relaxed up to 6 Å on each side of the interface, and the same atoms of each slab alone, for up to three pairs of endings. The values are those of the pair with the highest work of separation less the cost of its two cuts, which is the potential's less what the bare slabs gain in DFT.", "check_against_measurements": {"summary": "The works were compared with published values for 30 pairs. The 6 pairs of solid elements, whose values rest on estimated surface energies, were 0.27 J/m² off (root mean square), but the 24 of a metal on a carbide, nitride or boride, mostly measured as liquid drops and then raised by 28% (the median by which the solid metals' calculated surface energies exceed their liquids' measured surface tensions), were 1.3 J/m² too high on average, and their differences hardly beat predicting none (1.15 against 1.26 J/m²). The work functions of 41 faces, nearly all of elements, were 0.31 eV off, and 0.11 eV too low on average. Works between other compounds, and the distance, are unchecked. About a fifth of the library was added after this comparison: most of its magnets, ordered alloys and semimetals, every crystal of over 24 atoms, and those with Pr, Nd or a noble gas.", "properties": {"work of separation": {"bar": "missed, with an error in a change of 1.18 J/m², against a bar of 0.45 and 1.44 for predicting no change", "least_change_taken_as_resolved": "1.45 J/m²"}, "contact potential": {"bar": "missed, with an error in a change of 0.41 eV, against a bar of 0.30 and 0.82 for predicting no change", "least_change_taken_as_resolved": "0.45 eV"}}}, "warnings": ["Nothing tests how far the two crystals would react in time, or whether this interface could be grown. Other faces, endings or oxygen contents can give very different values."], "caution": "Some of these results are doubtful; see the notes after them.", "substrate": {"formula": "Ti6O", "space_group": "P-31c", "lattice_lengths_A": [5.097, 5.097, 9.437], "face": "(0001)", "cells_in_the_ending": 1, "outer_planes_before_relaxing": "Ti₃, Ti₃ at 2.2 Å", "on_the_relaxed_bare_face": "each element's outermost atom lies at a depth of 0.0 Å for Ti and 3.4 Å for O", "bare_work_function_eV": 4.65}, "film": {"formula": "Nb5N6", "space_group": "P6_3/mcm", "lattice_lengths_A": [5.2, 5.2, 10.387], "face": "(0001)", "cells_in_the_ending": 1, "outer_planes_before_relaxing": "Nb, N₃ at 1.3 Å, Nb₃ at 2.6 Å (the cut goes through a plane of Nb₂, and leaves it partly filled, with Nb)", "on_the_relaxed_bare_face": "each element's outermost atom lies at a depth of 0.0 Å for Nb and 0.9 Å for N", "note": "The lattice lengths are the unstrained crystal's, and the bare levels the strained film's.", "bare_work_function_eV": 3.54}, "fit": "1 cell of Nb₅N₆(0001) on 1 of Ti₆O(0001), with [2-1-10] along [11-20], in 22.5 Å² and 54 atoms; the film is strained by −2.0% and −2.0% in the plane and +1.6% along its normal", "values": {"work_of_separation_J_per_m2": 4.94, "shortest_distance_across_A": 2.07, "contact_potential_eV": -1.11}, "standard_errors": {}, "definitions": {"work_of_separation_J_per_m2": "The energy to part the interface into two relaxed slabs, with the film still strained.", "shortest_distance_across_A": "The shortest distance between an atom of the substrate and one of the film.", "contact_potential_eV": "The film's work function less the substrate's, on the bare faces that join."}, "search": ["the learned potential PET-MAD, with D3's dispersion, relaxed 48 placings of 2 pairs of endings, and has a work of separation of 5.88 J/m² for this one", "Ti₆O ends, before relaxing and in one cell of its face, in Ti₃, Ti₃ at 2.2 Å", "Nb₅N₆ ends, before relaxing and in one cell of its face, in Nb, N₃ at 1.3 Å, Nb₃ at 2.6 Å (the cut goes through a plane of Nb₂, and leaves it partly filled, with Nb)"], "other_endings": [], "bonding": "shortest distance across 2.07 Å (N–Ti, the film's atom first); contacts within 1.17 times their covalent radii and 0.7 Å of both atoms' shortest: N–Ti 26.7 per nm² at 2.07–2.09 Å, Nb–Ti 17.8 per nm² at 2.72–3.33 Å", "structure": {"cell_A": [[5.097, 0.0, 0.0], [-2.549, 4.414, 0.0], [0.0, 0.0, 43.2]], "symbols": "O Ti Ti Ti Ti Ti Ti O Ti Ti Ti Ti Ti Ti O Ti Ti Ti Ti Ti Ti Nb N N N Nb Nb Nb N N N Nb Nb N N N Nb Nb Nb N N N Nb Nb N N N Nb Nb Nb N N N Nb", "substrate_atoms": 21, "positions_from_the_learned_potential_A": [[2.54, 1.47, 7.34], [3.36, 2.89, 8.35], [3.37, 0.05, 8.34], [0.9, 1.46, 8.34], [-0.84, 1.48, 10.57], [-0.84, 4.4, 10.57], [1.68, 2.94, 10.57], [-0.0, 2.94, 11.79], [0.83, 1.48, 13.02], [0.85, 4.4, 13.02], [-1.68, 2.95, 13.02], [1.67, 2.97, 15.3], [1.7, 0.07, 15.3], [4.25, 1.41, 15.23], [2.57, 1.51, 16.43], [-1.24, 2.67, 17.48], [-0.03, 0.14, 18.15], [1.29, 2.09, 17.96], [1.44, 3.48, 20.49], [2.91, 0.13, 17.97], [1.45, 0.54, 20.47], [-1.09, 1.99, 35.86], [3.19, 0.56, 34.94], [0.56, 2.01, 34.94], [-1.93, 3.42, 34.95], [-0.21, 0.5, 33.57], [2.27, 1.98, 33.57], [-0.24, 3.51, 33.57], [-1.95, 3.45, 32.24], [3.17, 0.53, 32.24], [0.59, 2.01, 32.25], [1.45, 3.47, 30.95], [-1.09, 2.0, 30.95], [2.32, 2.03, 29.64], [-0.28, 0.53, 29.64], [-0.23, 3.44, 29.64], [3.12, 0.53, 28.3], [-1.93, 3.51, 28.3], [0.63, 1.97, 28.3], [-0.28, 0.54, 26.96], [-0.23, 3.44, 26.96], [2.32, 2.03, 26.96], [-1.09, 2.0, 25.66], [1.45, 3.47, 25.67], [3.17, 0.53, 24.36], [0.6, 2.02, 24.35], [-1.96, 3.45, 24.35], [-0.22, 0.53, 23.03], [2.3, 1.98, 23.03], [-0.26, 3.49, 23.03], [-1.94, 3.47, 21.63], [3.16, 0.54, 21.64], [0.6, 2.0, 21.64], [-1.09, 2.01, 20.16]], "relaxed_positions_A": [[2.54, 1.47, 7.34], [3.36, 2.89, 8.35], [3.37, 0.05, 8.34], [0.9, 1.46, 8.34], [-0.84, 1.48, 10.57], [-0.84, 4.4, 10.57], [1.68, 2.94, 10.57], [-0.0, 2.94, 11.79], [0.83, 1.48, 13.02], [0.85, 4.4, 13.02], [-1.68, 2.95, 13.02], [1.7, 2.97, 15.26], [1.69, 0.06, 15.28], [4.24, 1.46, 15.24], [2.56, 1.51, 16.41], [-1.31, 2.65, 17.63], [-0.09, 0.18, 18.2], [1.23, 2.11, 17.91], [1.42, 3.39, 20.5], [2.82, 0.14, 17.96], [1.44, 0.46, 20.5], [-1.1, 1.92, 35.89], [3.18, 0.49, 34.97], [0.55, 1.94, 34.97], [-1.94, 3.35, 34.97], [-0.22, 0.43, 33.6], [2.25, 1.91, 33.6], [-0.25, 3.44, 33.6], [-1.96, 3.38, 32.27], [3.16, 0.46, 32.27], [0.58, 1.94, 32.27], [1.44, 3.4, 30.97], [-1.1, 1.93, 30.98], [2.31, 1.96, 29.67], [-0.29, 0.46, 29.67], [-0.25, 3.37, 29.67], [3.1, 0.45, 28.33], [-1.94, 3.44, 28.33], [0.62, 1.9, 28.33], [-0.29, 0.46, 26.99], [-0.25, 3.37, 26.99], [2.31, 1.96, 26.99], [-1.12, 1.93, 25.69], [1.45, 3.41, 25.69], [3.14, 0.46, 24.42], [0.59, 1.93, 24.42], [-1.96, 3.41, 24.41], [-0.24, 0.46, 23.08], [2.28, 1.92, 23.09], [-0.27, 3.42, 23.09], [-1.97, 3.4, 21.7], [3.14, 0.46, 21.71], [0.57, 1.93, 21.71], [-1.13, 1.92, 20.25]], "largest_force_eV_per_A": 0.03}, "notes_on_the_results": {"warnings": ["The joined cell has rearranged, moving an atom of Ti in Ti₆O by 3.0 Å, and another search could end elsewhere.", "The crystals have begun to react or mix, and the values include that. These atoms have lost at least half of their shortest bonds to their own crystal, and are bonded to the other: 1 Ti of Ti₆O (from O to Nb).", "In the joined cell, through much of the slab of Ti₆O, some distances between neighbours have changed by about 1.8 Å beyond any strain, so it may no longer have the structure that is named."]}, "run_times": ["structure search with the learned potential PET-MAD and D3 (54 atoms): 176 s on 16 vCPUs (AMD EPYC).", "r²SCAN+rVV10 relaxation of a slab in our DFT code, 2 runs (21 to 54 atoms): 110 to 191 s each on 16 vCPUs (Intel Xeon).", "r²SCAN+rVV10 single point of a slab in our DFT code, 2 runs (21 to 54 atoms): 49 to 242 s each on 16 vCPUs (Intel Xeon).", "r²SCAN+rVV10 relaxation of a slab in our DFT code (33 atoms): 171 s on 16 vCPUs (Intel Xeon).", "r²SCAN+rVV10 single point of a slab in our DFT code (33 atoms): 203 s on 16 vCPUs (Intel Xeon)."]}